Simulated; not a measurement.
{"formula": "AlMo4S8", "space_group": "F-43m", "property": "shifts of the vibrations at Γ with pressure", "method": {"name": "harmonic modes at Γ, from force constants by displacements in r²SCAN, in cells with 1% less and more volume, with the shape and atoms relaxed, in the same magnetic order", "program": "The DFT code, with our own scripts for the modes and their slopes", "known_error": "We haven't tested a magnet's slopes against measurement, but in 14 insulators without moments, half of 62 measured slopes, all under 10 cm⁻¹ per GPa, were met within 0.4."}, "notes": ["A Grüneisen parameter is −d ln ν/d ln V, and a slope is that times the frequency over the bulk modulus, both at zero pressure and 0 K.", "In our tests, two codes' Grüneisen parameters differed by up to 0.15 for lines above 170 cm⁻¹, and mostly by up to 0.4 for those from 90 to 150, and none under 90 was compared. For a line near 90 cm⁻¹ that pressure softens fast, they were −5.9 and −4.4.", "Polar modes are taken at their transverse frequencies.", "The magnetic order lowers the symmetry, and so splits some lines. Their means are given.", "The remaining notes are on the crystal's structure and ground state.", "r²SCAN can choose the wrong magnetic order, or give one to a crystal that really has none."], "caution": "Some of these results are doubtful; see the notes after them.", "structure": {"cell": {"a": 9.787}, "sites": [["Al", "4a", 0, 0, 0], ["Mo", "16e", 0.3984, 0.3984, 0.3984], ["S", "16e", 0.134, 0.134, 0.134], ["S", "16e", 0.6332, 0.6332, 0.6332]], "relaxed_in": "r²SCAN", "starting_structure": "a measured one from the Crystallography Open Database"}, "values": {"highest_mode_slope_cm-1_per_GPa": 2.2, "highest_mode_gruneisen_parameter": 0.45, "least_gruneisen_parameter_of_modes_from_50_cm-1": 0.4, "modes": [{"frequency_cm-1": 123, "symmetry": "T1", "allowed_in": "neither Raman nor infrared", "gruneisen_parameter": 0.4, "slope_cm-1_per_GPa": 0.5, "kinetic_energy_and_motion": "Mo 59%, S 41%"}, {"frequency_cm-1": 170, "symmetry": "E", "allowed_in": "Raman", "gruneisen_parameter": 1.21, "slope_cm-1_per_GPa": 2.1, "kinetic_energy_and_motion": "Mo 73%, S 27%"}, {"frequency_cm-1": 188, "symmetry": "T2", "allowed_in": "Raman and infrared", "gruneisen_parameter": 0.69, "slope_cm-1_per_GPa": 1.3, "kinetic_energy_and_motion": "S 43%, Al 34%, Mo 23%"}, {"frequency_cm-1": 220, "symmetry": "T2", "allowed_in": "Raman and infrared", "gruneisen_parameter": 1.08, "slope_cm-1_per_GPa": 2.4, "kinetic_energy_and_motion": "Mo 59%, S 38%"}, {"frequency_cm-1": 240, "symmetry": "T1", "allowed_in": "neither Raman nor infrared", "gruneisen_parameter": 1.71, "slope_cm-1_per_GPa": 4.2, "kinetic_energy_and_motion": "S 100%; stretches Mo–S"}, {"frequency_cm-1": 267, "symmetry": "E", "allowed_in": "Raman", "gruneisen_parameter": 1.34, "slope_cm-1_per_GPa": 3.7, "kinetic_energy_and_motion": "S 99%; stretches Mo–S"}, {"frequency_cm-1": 293, "symmetry": "A1", "allowed_in": "Raman", "gruneisen_parameter": 1.15, "slope_cm-1_per_GPa": 3.4, "kinetic_energy_and_motion": "Mo 93%"}, {"frequency_cm-1": 299, "symmetry": "T2", "allowed_in": "Raman and infrared", "gruneisen_parameter": 1.43, "slope_cm-1_per_GPa": 4.4, "kinetic_energy_and_motion": "S 72%, Mo 25%; stretches Mo–S"}, {"frequency_cm-1": 336, "symmetry": "T2", "allowed_in": "Raman and infrared", "gruneisen_parameter": 0.41, "slope_cm-1_per_GPa": 1.4, "kinetic_energy_and_motion": "S 88%"}, {"frequency_cm-1": 352, "symmetry": "E", "allowed_in": "Raman", "gruneisen_parameter": 0.5, "slope_cm-1_per_GPa": 1.8, "kinetic_energy_and_motion": "S 74%, Mo 26%; stretches Mo–S"}, {"frequency_cm-1": 354, "symmetry": "T1", "allowed_in": "neither Raman nor infrared", "gruneisen_parameter": 0.45, "slope_cm-1_per_GPa": 1.6, "kinetic_energy_and_motion": "S 59%, Mo 41%; stretches Mo–S"}, {"frequency_cm-1": 392, "symmetry": "A1", "allowed_in": "Raman", "gruneisen_parameter": 1.36, "slope_cm-1_per_GPa": 5.5, "kinetic_energy_and_motion": "S 100%"}, {"frequency_cm-1": 437, "symmetry": "T2", "allowed_in": "Raman and infrared", "gruneisen_parameter": 1.58, "slope_cm-1_per_GPa": 7.1, "kinetic_energy_and_motion": "Al 55%, S 45%; stretches Al–S"}, {"frequency_cm-1": 454, "symmetry": "A1", "allowed_in": "Raman", "gruneisen_parameter": 0.6, "slope_cm-1_per_GPa": 2.8, "kinetic_energy_and_motion": "S 93%; stretches Mo–S"}, {"frequency_cm-1": 469, "symmetry": "T2", "allowed_in": "Raman and infrared", "gruneisen_parameter": 0.45, "slope_cm-1_per_GPa": 2.2, "kinetic_energy_and_motion": "S 76%, Mo 24%; stretches Mo–S"}], "bulk_modulus_GPa": 98}, "ground_state": {"method": "r²SCAN", "program": "dft", "energy_above_hull_meV_per_atom": 0, "magnetic_order": "ferromagnetic", "kind_of_order_is_decided_in_this_method": false}, "notes_on_the_results": {"notes": ["In frozen waves, with the same functional and other k-points, the mode nearest to the one at 170 cm⁻¹ lies at 156, so that frequency is doubtful.", "A separate calculation of its harmonic spectrum, by frozen waves, found no imaginary mode at its own wavevectors.", "The remaining notes are on the crystal's structure and ground state.", "The magnetic order is undecided, since the lowest states are too close to rank with confidence.", "A distortion to a lower symmetry strains the crystal by up to 1.2% and shifts atoms by up to 0.05 Å, which is averaged out in the structure that is given.", "In r²SCAN, a gap as narrow as this crystal's is often half the real one, or less."]}, "run_times": {"this_property": ["r²SCAN relaxation in a fixed cell, 5 runs (13 atoms, 243 k-points, spin-polarised): from 17 s (1 step) to 42 s (6 steps) on 16 vCPUs (AMD EPYC), summing to 2.4 min.", "r²SCAN finite-difference Γ-point phonons with their ground state, 3 runs (13 atoms, 243 k-points, spin-polarised): 6.0 to 7.3 min each on 16 vCPUs (AMD EPYC), summing to 20 min.", "Together these used 5.9 vCPU-hours."]}}